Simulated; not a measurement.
{"formula": "TmAgS2", "space_group": "I4_1md", "property": "Bader charges", "method": {"name": "r²SCAN, with Bader's analysis of the density", "program": "our DFT code", "known_error": "In our tests on ten compounds of lanthanides with 4f in the core, our DFT code's charge on the lanthanide was 0.03 to 0.08 e higher than VASP's, and no other element's differed by more."}, "notes": ["A Bader charge is not an oxidation state: in a salt it's usually smaller, and in an alloy it also counts how the atoms share the space.", "Our own script averages the atoms' charges, and gives any maximum of the density on a bond between two like atoms of a non-metal or metalloid to those atoms.", "The remaining notes are on the crystal's structure and ground state.", "A real form can lie above another if it is made at high pressure or temperature. DFT can also misrank two forms, as r²SCAN puts rutile above anatase, and hcp Co above bcc.", "Tm is calculated as trivalent, with its 4f electrons held in the core, so their moment and levels are left out. Its PAW file is pslibrary's, regenerated with an added f projector that was set by agreement with VASP.", "Tm's empty 4f level may really lie below the conduction band, and narrow the gap.", "r²SCAN puts Cu's and Ag's filled d levels too high, so such a compound's gap is typically 0.6 to 1.1 eV too narrow, and can close."], "structure": {"cell": {"a": 5.354, "c": 11.871}, "sites": [["Ag", "4a", 0, 0, 0], ["Tm", "4a", 0, 0, 0.4624], ["S", "4a", 0, 0, 0.233], ["S", "4a", 0, 0, 0.6876]], "relaxed_in": "r²SCAN", "starting_structure": "a calculated one from the Materials Project"}, "values": {"mean_charges_e": {"Ag": 0.46, "Tm": 2.0, "S": -1.23}, "mean_basin_volumes_Å3": {"Ag": 19.8, "Tm": 14.2, "S": 25.5}}, "ground_state": {"method": "r²SCAN", "program": "our DFT code", "energy_above_hull_meV_per_atom": 18, "magnetic_order_without_4f_moments": "none"}, "notes_on_the_results": {"notes": ["The remaining notes are on the crystal's structure and ground state.", "The crystal lies 18 meV per atom above another structure of this formula, one built by analogy in space group Pnma."]}, "run_times": {"this_property": ["Our DFT code, r²SCAN single point with Bader charges (8 atoms, 245 k-points): 13 s on 4 vCPUs (AMD EPYC)."]}}